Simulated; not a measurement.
{"material": "amorphous Ta₀.₆Si₀.₄O₂.₃ on Si", "family": "amorphous insulators on silicon, germanium and other cubic channels", "design": {"channel": "Si", "host": "Ta", "guest": "Si", "share": 0.4, "nitrogen": 0}, "what": "one periodic stack of amorphous Ta₀.₆Si₀.₄O₂.₃ and Si(001), with two interfaces", "formula": "Ta20O92Si101", "method": "A stack is periodic, with two abrupt interfaces on Si(001), and has no native oxide, interlayer, hydrogen or fixed charge. The insulator has just enough extra anions to take the electrons of the faces' cut bonds. The insulator was melted and quenched between the faces by the learned potential PET-MAD, with every mass set to 25 u, under restraints that keep the channel whole, its back bonds free of anions, the anions apart and the film unpolarised. Then r²SCAN relaxed it for up to about eight steps at one k-point, with the channel's inner planes held, and lined up the two sides by the potentials at their atoms. The insulator's edges are medians over 6 cells of the glass alone, which PET-MAD quenched and r²SCAN relaxed. They are from PBE0 with 1/ε∞ of exact exchange, in one snapshot of PET-MAD's zero-point and 300 K vibrations. The channel's edges are HSE06's at r²SCAN's lattice, with the valence edge raised as spin–orbit coupling raises r²SCAN's. The code is our DFT code, but for the channel's lattice and spin–orbit shift and the glass's ε∞, which are VASP's.", "check_against_measurements": {"summary": "This method failed its check, against internal photoemission from one group on 12 channels and photoemission from seven groups on silicon. Between channels, a change in the insulator's conduction edge over the channel's valence edge was 0.68 eV off (root mean square), where 0.5 was allowed and predicting no change gives 0.70. A change of insulator was 0.69 eV off for electrons, against 0.64, and 0.87 for holes, against 0.92. Without silica, both were about twice as far off as predicting no change. Against internal photoemission, the conduction edges of insulators other than silica lay 0.5 eV too low on silicon, on average, and 0.5 eV too high on germanium. Barriers for holes were 0.7 eV too high on average, and Al₂O₃'s and HfO₂'s on silicon 0.9 to 2.3 eV too high. Nine of the alloy channels weren't compared, SiGe among them. The channel's gap, which the barrier for electrons subtracts, is unchecked, as are the density, the permittivity and the bonds.", "properties": {}}, "caveats": ["The potential feels no long-range field, and it sets where the ions near the interface end up, and so the interface's dipole. Melting eight pairs again in r²SCAN moved their mean barriers by up to 0.7 eV, and the standard errors leave that out.", "A stack has a gap if r²SCAN gives it over 0.3 eV at its one k-point. The others are averaged in, and the mean is unsound if they are the majority.", "By our own rule, a cell is partly crystallised if its cations' strongest Bragg peak is over half a perfect crystal's. Glassy ones have 0.15 to 0.4 of it, and some lie between.", "The hybrid's gaps of these glasses can miss those of real films by about 2 eV either way. Silica's is 9.9 eV against a measured 8.9 (Afanas'ev and Stesmans, 2000)."], "against_photoemission": "This very pair wasn't compared. In the check's Ta₂O₅ on Si, the barrier for holes is 0.53 eV above one group's measured value. This design may miss by another amount.", "this_stack": {"electron_barrier_ev": 0.416, "hole_barrier_ev": 4.846, "r2scan_gap_at_one_k_point_ev": 0.253}, "mean_of_all_stacks": {"electron_barrier_ev": 0.923, "hole_barrier_ev": 4.34, "percent_with_a_gap": 60.0}, "partly_crystallised": false, "strongest_bragg_peak_of_the_cations": 0.205, "mean_atom_of_the_channel_faces": {"bonds_to_insulator_anions": 2.125, "bonds_to_insulator_cations": 0.0, "bonds_along_the_face": 0.0, "share_with_under_four_bonds": 0.0}, "largest_force_left_ev_angstrom": 0.252, "quench_ps": 13.8, "structure_from_learned_potential": {"lattice_angstrom": [[10.88, 0.0, 0.0], [0.0, 10.88, 0.0], [0.0, 0.0, 31.16]], "sites_fractional": [["Si", 0.024, 0.0224, 0.4419], ["Si", 0.2384, 0.2252, 0.4577], ["Si", 0.0185, 0.5159, 0.4354], ["Si", 0.2239, 0.7215, 0.4337], ["Si", 0.5233, 0.026, 0.4363], ["Si", 0.7348, 0.2294, 0.435], ["Si", 0.5261, 0.5314, 0.4399], ["Si", 0.7291, 0.7322, 0.4236], ["Si", 0.1336, 0.366, 0.3975], ["Si", 0.3704, 0.1361, 0.3983], ["Si", 0.1244, 0.8781, 0.3951], ["Si", 0.3736, 0.6184, 0.3933], ["Si", 0.6249, 0.3787, 0.3956], ["Si", 0.8812, 0.123, 0.3943], ["Si", 0.6158, 0.8805, 0.3888], ["Si", 0.8775, 0.6168, 0.3884], ["Si", 0.0033, 0.2528, 0.3509], ["Si", 0.253, 0.0036, 0.3518], ["Si", 0.0007, 0.7541, 0.3492], ["Si", 0.2482, 0.4928, 0.3503], ["Si", 0.4968, 0.2536, 0.3516], ["Si", 0.7535, 0.0014, 0.3491], ["Si", 0.4931, 0.7479, 0.3486], ["Si", 0.7478, 0.4945, 0.348], ["Si", 0.125, 0.125, 0.3055], ["Si", 0.375, 0.375, 0.3055], ["Si", 0.125, 0.625, 0.3055], ["Si", 0.375, 0.875, 0.3055], ["Si", 0.625, 0.125, 0.3055], ["Si", 0.875, 0.375, 0.3055], ["Si", 0.625, 0.625, 0.3055], ["Si", 0.875, 0.875, 0.3055], ["Si", 0.0, 0.0, 0.2619], ["Si", 0.25, 0.25, 0.2619], ["Si", 0.0, 0.5, 0.2619], ["Si", 0.25, 0.75, 0.2619], ["Si", 0.5, 0.0, 0.2619], ["Si", 0.75, 0.25, 0.2619], ["Si", 0.5, 0.5, 0.2619], ["Si", 0.75, 0.75, 0.2619], ["Si", 0.125, 0.375, 0.2182], ["Si", 0.375, 0.125, 0.2182], ["Si", 0.125, 0.875, 0.2182], ["Si", 0.375, 0.625, 0.2182], ["Si", 0.625, 0.375, 0.2182], ["Si", 0.875, 0.125, 0.2182], ["Si", 0.625, 0.875, 0.2182], ["Si", 0.875, 0.625, 0.2182], ["Si", 0.0, 0.25, 0.1746], ["Si", 0.25, 0.0, 0.1746], ["Si", 0.0, 0.75, 0.1746], ["Si", 0.25, 0.5, 0.1746], ["Si", 0.5, 0.25, 0.1746], ["Si", 0.75, 0.0, 0.1746], ["Si", 0.5, 0.75, 0.1746], ["Si", 0.75, 0.5, 0.1746], ["Si", 0.125, 0.125, 0.1309], ["Si", 0.375, 0.375, 0.1309], ["Si", 0.125, 0.625, 0.1309], ["Si", 0.375, 0.875, 0.1309], ["Si", 0.625, 0.125, 0.1309], ["Si", 0.875, 0.375, 0.1309], ["Si", 0.625, 0.625, 0.1309], ["Si", 0.875, 0.875, 0.1309], ["Si", 0.0024, 0.0, 0.0865], ["Si", 0.2456, 0.2558, 0.0882], ["Si", 0.0008, 0.4993, 0.0861], ["Si", 0.2464, 0.7541, 0.0847], ["Si", 0.4987, 0.0028, 0.0875], ["Si", 0.7501, 0.252, 0.0855], ["Si", 0.4946, 0.5052, 0.0882], ["Si", 0.7503, 0.7485, 0.0889], ["Si", 0.1203, 0.3707, 0.0428], ["Si", 0.3801, 0.14, 0.0463], ["Si", 0.1291, 0.8856, 0.0386], ["Si", 0.3669, 0.622, 0.042], ["Si", 0.6221, 0.3852, 0.0451], ["Si", 0.8778, 0.1235, 0.0424], ["Si", 0.6221, 0.8707, 0.0468], ["Si", 0.8742, 0.628, 0.0438], ["Si", 0.004, 0.1814, 0.984], ["Si", 0.2498, 0.0412, 0.9993], ["Si", 0.9708, 0.7776, 0.0011], ["Si", 0.258, 0.4778, 0.9979], ["Si", 0.4769, 0.2886, 0.0016], ["Si", 0.7613, 0.975, 0.0036], ["Si", 0.5189, 0.728, 0.003], ["Si", 0.7245, 0.5266, 0.0013], ["Ta", 0.7757, 0.0131, 0.6645], ["O", 0.9866, 0.091, 0.8248], ["Ta", 0.4463, 0.9203, 0.9194], ["O", 0.0187, 0.5643, 0.7886], ["Si", 0.3235, 0.7671, 0.5259], ["O", 0.8699, 0.4077, 0.7094], ["O", 0.2909, 0.3081, 0.6678], ["Si", 0.3105, 0.4395, 0.6397], ["O", 0.0978, 0.4224, 0.7095], ["O", 0.0858, 0.7428, 0.6126], ["O", 0.9699, 0.9618, 0.486], ["O", 0.5438, 0.0788, 0.8983], ["O", 0.4696, 0.7933, 0.9583], ["Ta", 0.8773, 0.3838, 0.9179], ["O", 0.2083, 0.6625, 0.7241], ["Ta", 0.155, 0.527, 0.7521], ["Ta", 0.7217, 0.3155, 0.7224], ["O", 0.3428, 0.6863, 0.8072], ["Si", 0.036, 0.9971, 0.7014], ["O", 0.3109, 0.8807, 0.8855], ["O", 0.7513, 0.1631, 0.6929], ["O", 0.211, 0.5501, 0.6463], ["O", 0.3269, 0.1655, 0.5004], ["O", 0.7292, 0.4937, 0.5158], ["O", 0.3429, 0.0096, 0.9588], ["O", 0.7195, 0.7385, 0.5312], ["O", 0.6007, 0.5606, 0.5902], ["O", 0.8605, 0.872, 0.9863], ["O", 0.5516, 0.237, 0.9598], ["O", 0.7739, 0.6307, 0.8261], ["O", 0.02, 0.7128, 0.9572], ["O", 0.9821, 0.6174, 0.6811], ["Si", 0.0816, 0.6774, 0.5655], ["O", 0.5363, 0.7098, 0.6752], ["Ta", 0.4638, 0.8623, 0.6867], ["O", 0.9521, 0.0873, 0.9464], ["O", 0.5764, 0.1448, 0.5434], ["O", 0.2184, 0.6803, 0.5467], ["Ta", 0.2625, 0.2853, 0.5499], ["O", 0.1945, 0.5447, 0.9557], ["Si", 0.8392, 0.4007, 0.506], ["O", 0.1062, 0.2939, 0.5743], ["O", 0.2938, 0.4864, 0.8714], ["Si", 0.6551, 0.037, 0.5661], ["O", 0.8507, 0.7242, 0.739], ["O", 0.3883, 0.0442, 0.6865], ["O", 0.2824, 0.4512, 0.779], ["O", 0.769, 0.4657, 0.9558], ["O", 0.7285, 0.0638, 0.611], ["O", 0.2151, 0.3432, 0.4931], ["O", 0.2238, 0.8878, 0.8046], ["Ta", 0.9031, 0.6914, 0.7948], ["O", 0.7988, 0.2096, 0.7723], ["Ta", 0.176, 0.7254, 0.6633], ["O", 0.617, 0.9452, 0.6843], ["O", 0.7562, 0.6176, 0.6655], ["O", 0.8391, 0.8405, 0.6661], ["Si", 0.9754, 0.4613, 0.6801], ["Ta", 0.4233, 0.0403, 0.5378], ["O", 0.9688, 0.3166, 0.9646], ["O", 0.7771, 0.0496, 0.8553], ["O", 0.7032, 0.4438, 0.7694], ["O", 0.9471, 0.4691, 0.4788], ["Ta", 0.5971, 0.5545, 0.6501], ["Si", 0.3564, 0.8285, 0.7914], ["O", 0.1501, 0.1455, 0.9838], ["O", 0.94, 0.9907, 0.7421], ["O", 0.7147, 0.9399, 0.7914], ["Ta", 0.6037, 0.9859, 0.8374], ["O", 0.4973, 0.506, 0.4903], ["Ta", 0.3832, 0.5225, 0.8277], ["O", 0.9708, 0.2654, 0.8812], ["Si", 0.6394, 0.1452, 0.9337], ["Si", 0.0014, 0.3994, 0.582], ["O", 0.4759, 0.9765, 0.4826], ["Ta", 0.2994, 0.1725, 0.7064], ["Ta", 0.6031, 0.6098, 0.5298], ["O", 0.116, 0.6249, 0.4495], ["O", 0.3307, 0.1484, 0.578], ["O", 0.7645, 0.4043, 0.8661], ["O", 0.6338, 0.1238, 0.4466], ["O", 0.679, 0.0253, 0.9623], ["O", 0.6229, 0.63, 0.9869], ["O", 0.5397, 0.9448, 0.5748], ["O", 0.814, 0.8071, 0.4577], ["O", 0.7938, 0.2819, 0.4796], ["O", 0.543, 0.1394, 0.814], ["Ta", 0.853, 0.0598, 0.7901], ["O", 0.0428, 0.535, 0.5681], ["O", 0.7666, 0.9837, 0.5368], ["O", 0.3699, 0.3831, 0.9836], ["O", 0.6501, 0.4032, 0.6746], ["O", 0.145, 0.1004, 0.7109], ["O", 0.4348, 0.4954, 0.6583], ["O", 0.4981, 0.3744, 0.8125], ["O", 0.9795, 0.7544, 0.5391], ["O", 0.8884, 0.356, 0.5528], ["O", 0.2957, 0.7747, 0.4752], ["Ta", 0.9242, 0.1044, 0.8865], ["O", 0.5592, 0.2627, 0.7396], ["O", 0.1374, 0.6968, 0.8869], ["O", 0.1224, 0.1283, 0.4571], ["O", 0.3258, 0.4066, 0.5885], ["O", 0.9875, 0.5167, 0.9085], ["O", 0.0574, 0.9679, 0.8871], ["O", 0.3936, 0.8348, 0.7402], ["O", 0.7638, 0.2114, 0.9166], ["O", 0.3491, 0.2085, 0.7634], ["O", 0.9913, 0.8086, 0.8229], ["Si", 0.8547, 0.7073, 0.6864], ["O", 0.3122, 0.9051, 0.5449], ["Ta", 0.1479, 0.852, 0.8601], ["Ta", 0.8543, 0.8507, 0.5134], ["Ta", 0.671, 0.482, 0.8262], ["O", 0.0975, 0.864, 0.6919], ["O", 0.458, 0.7099, 0.5348], ["O", 0.6288, 0.6452, 0.4504], ["O", 0.5414, 0.576, 0.8491], ["Si", 0.4865, 0.2448, 0.784], ["O", 0.3215, 0.8078, 0.6522], ["Si", 0.0892, 0.6127, 0.9277], ["O", 0.9528, 0.0481, 0.6626], ["O", 0.4654, 0.9089, 0.8113], ["O", 0.5784, 0.8639, 0.881], ["O", 0.9732, 0.4028, 0.6332]]}, "structure_after_r2scan": {"lattice_angstrom": [[10.88, 0.0, 0.0], [0.0, 10.88, 0.0], [0.0, 0.0, 31.16]], "sites_fractional": [["Si", 0.0233, 0.02, 0.4407], ["Si", 0.2338, 0.2264, 0.4512], ["Si", 0.0171, 0.5134, 0.4346], ["Si", 0.2222, 0.7178, 0.4327], ["Si", 0.5233, 0.0206, 0.4358], ["Si", 0.7342, 0.2221, 0.434], ["Si", 0.5228, 0.5257, 0.4372], ["Si", 0.7256, 0.7276, 0.4227], ["Si", 0.1306, 0.3634, 0.3975], ["Si", 0.3714, 0.1308, 0.3987], ["Si", 0.1232, 0.8755, 0.3949], ["Si", 0.3713, 0.6159, 0.3923], ["Si", 0.6255, 0.3744, 0.3952], ["Si", 0.8803, 0.1187, 0.3934], ["Si", 0.6143, 0.8768, 0.3886], ["Si", 0.8754, 0.6141, 0.3887], ["Si", 0.0012, 0.2508, 0.3503], ["Si", 0.2519, 0.0017, 0.3515], ["Si", 0.9988, 0.752, 0.3491], ["Si", 0.2456, 0.4904, 0.3497], ["Si", 0.4958, 0.2507, 0.3512], ["Si", 0.7515, 0.9986, 0.3486], ["Si", 0.4918, 0.7458, 0.3479], ["Si", 0.7468, 0.4927, 0.3477], ["Si", 0.125, 0.125, 0.3055], ["Si", 0.375, 0.375, 0.3055], ["Si", 0.125, 0.625, 0.3055], ["Si", 0.375, 0.875, 0.3055], ["Si", 0.625, 0.125, 0.3055], ["Si", 0.875, 0.375, 0.3055], ["Si", 0.625, 0.625, 0.3055], ["Si", 0.875, 0.875, 0.3055], ["Si", 0.0, 0.0, 0.2619], ["Si", 0.25, 0.25, 0.2619], ["Si", 0.0, 0.5, 0.2619], ["Si", 0.25, 0.75, 0.2619], ["Si", 0.5, 0.0, 0.2619], ["Si", 0.75, 0.25, 0.2619], ["Si", 0.5, 0.5, 0.2619], ["Si", 0.75, 0.75, 0.2619], ["Si", 0.125, 0.375, 0.2182], ["Si", 0.375, 0.125, 0.2182], ["Si", 0.125, 0.875, 0.2182], ["Si", 0.375, 0.625, 0.2182], ["Si", 0.625, 0.375, 0.2182], ["Si", 0.875, 0.125, 0.2182], ["Si", 0.625, 0.875, 0.2182], ["Si", 0.875, 0.625, 0.2182], ["Si", 0.0, 0.25, 0.1746], ["Si", 0.25, 0.0, 0.1746], ["Si", 0.0, 0.75, 0.1746], ["Si", 0.25, 0.5, 0.1746], ["Si", 0.5, 0.25, 0.1746], ["Si", 0.75, 0.0, 0.1746], ["Si", 0.5, 0.75, 0.1746], ["Si", 0.75, 0.5, 0.1746], ["Si", 0.125, 0.125, 0.1309], ["Si", 0.375, 0.375, 0.1309], ["Si", 0.125, 0.625, 0.1309], ["Si", 0.375, 0.875, 0.1309], ["Si", 0.625, 0.125, 0.1309], ["Si", 0.875, 0.375, 0.1309], ["Si", 0.625, 0.625, 0.1309], ["Si", 0.875, 0.875, 0.1309], ["Si", 0.003, 0.9992, 0.0866], ["Si", 0.2485, 0.2547, 0.0882], ["Si", 0.0037, 0.496, 0.0854], ["Si", 0.2481, 0.7528, 0.0852], ["Si", 0.5009, 0.0013, 0.0877], ["Si", 0.7512, 0.2504, 0.0858], ["Si", 0.4978, 0.5031, 0.0879], ["Si", 0.7514, 0.7474, 0.0885], ["Si", 0.1194, 0.3618, 0.0406], ["Si", 0.3855, 0.1394, 0.0464], ["Si", 0.1319, 0.8849, 0.0389], ["Si", 0.3696, 0.6217, 0.0422], ["Si", 0.6262, 0.3833, 0.044], ["Si", 0.8761, 0.1207, 0.0426], ["Si", 0.6234, 0.8709, 0.0461], ["Si", 0.8773, 0.6267, 0.0433], ["Si", 0.0177, 0.2004, 0.9927], ["Si", 0.254, 0.0407, 0.0005], ["Si", 0.9739, 0.7787, 0.0015], ["Si", 0.2633, 0.4762, 0.9994], ["Si", 0.4809, 0.2866, 0.0005], ["Si", 0.7644, 0.9741, 0.0034], ["Si", 0.5209, 0.7273, 0.0033], ["Si", 0.7268, 0.5279, 0.0006], ["Ta", 0.7684, 0.0046, 0.6613], ["O", 0.0079, 0.113, 0.8231], ["Ta", 0.4542, 0.9252, 0.921], ["O", 0.0049, 0.6267, 0.7766], ["Si", 0.3244, 0.7592, 0.5244], ["O", 0.8636, 0.3983, 0.7049], ["O", 0.2854, 0.2955, 0.6646], ["Si", 0.3078, 0.4257, 0.6364], ["O", 0.0889, 0.4226, 0.7096], ["O", 0.0825, 0.7305, 0.609], ["O", 0.9679, 0.9588, 0.4851], ["O", 0.5582, 0.0758, 0.8955], ["O", 0.4724, 0.7932, 0.958], ["Ta", 0.8869, 0.3891, 0.9186], ["O", 0.2188, 0.6488, 0.7191], ["Ta", 0.1336, 0.5388, 0.7516], ["Ta", 0.7184, 0.3066, 0.7204], ["O", 0.3948, 0.6525, 0.7964], ["Si", 0.0342, 0.9716, 0.7047], ["O", 0.3284, 0.8877, 0.8839], ["O", 0.7346, 0.1546, 0.69], ["O", 0.206, 0.5344, 0.6423], ["O", 0.3257, 0.1557, 0.5001], ["O", 0.7269, 0.4819, 0.5117], ["O", 0.3493, 0.0097, 0.9594], ["O", 0.7204, 0.7272, 0.5286], ["O", 0.5972, 0.5425, 0.5853], ["O", 0.8634, 0.8716, 0.9853], ["O", 0.5541, 0.2345, 0.9579], ["O", 0.7887, 0.6685, 0.8194], ["O", 0.0277, 0.7177, 0.9575], ["O", 0.9775, 0.6109, 0.6766], ["Si", 0.0815, 0.6658, 0.5617], ["O", 0.5382, 0.7004, 0.6673], ["Ta", 0.4627, 0.8507, 0.6802], ["O", 0.9609, 0.097, 0.9493], ["O", 0.5737, 0.1347, 0.5425], ["O", 0.2198, 0.67, 0.5445], ["Ta", 0.261, 0.2748, 0.5464], ["O", 0.2034, 0.5485, 0.9572], ["Si", 0.8401, 0.3914, 0.5038], ["O", 0.1033, 0.2817, 0.5709], ["O", 0.318, 0.502, 0.8745], ["Si", 0.6523, 0.0278, 0.5654], ["O", 0.8291, 0.7283, 0.7289], ["O", 0.3842, 0.0259, 0.6743], ["O", 0.2367, 0.4617, 0.7885], ["O", 0.772, 0.4719, 0.9539], ["O", 0.7324, 0.0654, 0.6083], ["O", 0.2219, 0.3378, 0.4901], ["O", 0.2574, 0.8497, 0.8048], ["Ta", 0.8897, 0.7666, 0.7852], ["O", 0.8143, 0.1979, 0.7668], ["Ta", 0.1733, 0.7075, 0.6595], ["O", 0.6164, 0.934, 0.6823], ["O", 0.7561, 0.6023, 0.6572], ["O", 0.8322, 0.8309, 0.6543], ["Si", 0.9725, 0.4542, 0.6775], ["Ta", 0.419, 0.0336, 0.5367], ["O", 0.9637, 0.3214, 0.9667], ["O", 0.7965, 0.0515, 0.853], ["O", 0.7167, 0.4335, 0.7698], ["O", 0.9496, 0.4615, 0.4784], ["Ta", 0.5935, 0.5416, 0.6445], ["Si", 0.3898, 0.7975, 0.7879], ["O", 0.157, 0.1433, 0.983], ["O", 0.956, 0.9496, 0.75], ["O", 0.7612, 0.9047, 0.7969], ["Ta", 0.6251, 0.9655, 0.838], ["O", 0.4926, 0.497, 0.4876], ["Ta", 0.3878, 0.49, 0.8254], ["O", 0.9921, 0.2659, 0.886], ["Si", 0.6476, 0.1471, 0.932], ["Si", 0.0011, 0.3884, 0.5796], ["O", 0.4758, 0.9687, 0.4823], ["Ta", 0.2953, 0.1485, 0.6984], ["Ta", 0.6028, 0.6007, 0.5246], ["O", 0.1149, 0.6217, 0.4497], ["O", 0.3251, 0.1385, 0.5773], ["O", 0.805, 0.4177, 0.8614], ["O", 0.633, 0.1186, 0.4476], ["O", 0.6847, 0.0272, 0.9614], ["O", 0.6239, 0.6298, 0.9863], ["O", 0.5376, 0.9396, 0.5781], ["O", 0.8104, 0.8056, 0.4562], ["O", 0.7989, 0.2701, 0.4783], ["O", 0.5515, 0.1053, 0.8087], ["Ta", 0.8761, 0.0638, 0.7939], ["O", 0.0449, 0.5233, 0.5656], ["O", 0.7619, 0.9701, 0.5367], ["O", 0.3731, 0.3807, 0.983], ["O", 0.6419, 0.3944, 0.6743], ["O", 0.145, 0.0739, 0.7102], ["O", 0.4306, 0.4852, 0.6553], ["O", 0.4312, 0.3187, 0.814], ["O", 0.9801, 0.7419, 0.535], ["O", 0.8837, 0.35, 0.5519], ["O", 0.2943, 0.7723, 0.4741], ["Ta", 0.9447, 0.1078, 0.8912], ["O", 0.5632, 0.2619, 0.7448], ["O", 0.1493, 0.7032, 0.8884], ["O", 0.1203, 0.1256, 0.4569], ["O", 0.3267, 0.3946, 0.5856], ["O", 0.0005, 0.5198, 0.91], ["O", 0.0806, 0.9785, 0.8861], ["O", 0.408, 0.8271, 0.7355], ["O", 0.7702, 0.2162, 0.9145], ["O", 0.3574, 0.162, 0.7539], ["O", 0.0094, 0.8298, 0.8233], ["Si", 0.8474, 0.7006, 0.6781], ["O", 0.3136, 0.8948, 0.5455], ["Ta", 0.1611, 0.8513, 0.8584], ["Ta", 0.8553, 0.8441, 0.5114], ["Ta", 0.7196, 0.5074, 0.8223], ["O", 0.0897, 0.842, 0.6897], ["O", 0.4588, 0.702, 0.533], ["O", 0.6243, 0.6416, 0.4507], ["O", 0.5626, 0.5219, 0.8414], ["Si", 0.4774, 0.2116, 0.7828], ["O", 0.317, 0.7912, 0.6482], ["Si", 0.0997, 0.6172, 0.9291], ["O", 0.9405, 0.0363, 0.6721], ["O", 0.5071, 0.8697, 0.8073], ["O", 0.5954, 0.8604, 0.8834], ["O", 0.9758, 0.3921, 0.631]]}, "definitions": "The barrier for holes is the channel's valence edge less the insulator's, and that for electrons is the insulator's conduction edge less the channel's. By our own rule, the glass's valence edge passes over one filled level for every 20 anions, which in oxides usually puts it 0.2 to 0.7 eV under the highest, and with nitrogen can put it further. Its conduction edge passes over up to as many empty levels that are spread over fewer than ten atoms.", "run_times": ["r²SCAN and HSE06 on the channel's crystal in our DFT code (8 atoms): 26 s on 16 vCPUs (Intel Xeon).", "melt, quench and vibrations of the glass with PET-MAD, 6 runs (99 atoms): 1,942 to 2,043 s each on 4 vCPUs (AMD EPYC).", "r²SCAN relaxation of the glass in our DFT code, 6 runs (99 atoms): 217 to 488 s each on 16 vCPUs (AMD EPYC, Intel Xeon).", "levels of the glass in our DFT code, once with HSE06 and twice with dielectric-dependent PBE0, 6 runs (99 atoms): 219 to 528 s each on 16 vCPUs (AMD EPYC, Intel Xeon).", "melt and quench of the insulator on the channel with PET-MAD, 10 runs (213 atoms): 507 to 1,088 s each on 16 vCPUs (AMD EPYC, Intel Xeon).", "r²SCAN relaxation of the stack in our DFT code, 10 runs (213 atoms): 96 to 219 s each on 16 vCPUs (AMD EPYC, Intel Xeon)."]}